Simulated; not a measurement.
{"formula": "EuCdPb", "space_group": "P6_3mc", "property": "electric field gradients and quadrupole couplings", "method": {"name": "r²SCAN", "program": "dft", "known_error": "In our tests on 74 crystals, none a known magnet or with a U, 83 quadrupole couplings lay typically 10% from the measured ones, but small ones can be far off, and in four salts with nearly degenerate d orbitals Fe's Mössbauer splittings were mostly 1.6 to 3 times too large."}, "notes": ["The gradients are for atoms at rest. Vzz is the tensor's principal value of largest size. A coupling is the size of eQVzz/h, for the isotope's tabulated quadrupole moment Q (Stone, IAEA, INDC(NDS)-0833, 2021).", "Spin–orbit coupling is left out, which can move the gradients at and beside Eu and Pb. In our tests it moved some heavy elements' by next to nothing, and Bi's in Bi₂Se₃ by over half.", "We haven't compared a gradient at Eu with measurement, so the known error doesn't cover it.", "We haven't compared a gradient at Pb with measurement, so the known error doesn't cover it.", "The gradients are those of the magnetic state, whose order, uneven filling of the orbitals or slight distortion can give a site a gradient or an asymmetry that the structure's symmetry forbids. Where it makes a site's atoms differ, the largest is given. An NQR line leaves out the hyperfine field of that order, which would split it.", "The remaining notes are on the crystal's structure and ground state.", "r²SCAN puts Eu's filled 4f levels too high, which narrows the gap of a compound of divalent Eu or closes it, and its volume can be 5% too small.", "r²SCAN can choose the wrong magnetic order in a metal."], "caution": "Some of these results are doubtful; see the notes after them.", "structure": {"cell": {"a": 5.025, "c": 7.967}, "sites": [["Eu", "2a", 0, 0, 0], ["Cd", "2b", "1/3", "2/3", 0.2009], ["Pb", "2b", "1/3", "2/3", 0.7917]], "relaxed_in": "r²SCAN", "starting_structure": "a calculated one from the Materials Project"}, "values": {"sites": {"Eu": {"Vzz_1e21_V_per_m2": -0.14, "asymmetry": 0.0, "Vzz_axis": "along c", "isotope": "151Eu", "quadrupole_coupling_size_MHz": 3.13, "highest_NQR_line_MHz": 0.938}, "Cd": {"Vzz_1e21_V_per_m2": 4.59, "asymmetry": 0.0}, "Pb": {"Vzz_1e21_V_per_m2": 3.95, "asymmetry": 0.0}}}, "ground_state": {"method": "r²SCAN", "program": "dft", "energy_above_hull_meV_per_atom": 0, "magnetic_order": "ferromagnetic", "kind_of_order_is_decided_in_this_method": false}, "notes_on_the_results": {"notes": ["At Eu, a coarser mesh of k-points changes the gradient by 5%.", "At Cd and Pb, a coarser mesh of k-points may change the gradient by up to a quarter, or by 0.04 × 10²¹ V/m² where it is small.", "The remaining notes are on the crystal's structure and ground state.", "Learned potentials relaxed some other structures of this formula and put them higher, and DFT didn't calculate them, so one may still be lower.", "The magnetic order is undecided, since the lowest states are too close to rank with confidence.", "Spin–orbit coupling takes the ground state's density of states at the Fermi level from 0.13 to 0.20 per eV per atom."]}, "run_times": {"this_property": ["r²SCAN single point with electric field gradients, 2 runs (6 atoms, spin-polarised): 42 s (1,352 k-points) and 72 s (2,816 k-points) on 16 vCPUs (AMD EPYC)."]}}